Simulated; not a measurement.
{"formula": "Ba7Bi2SbO2", "space_group": "I4/mmm", "property": "plasma frequency and Fermi velocity", "method": {"name": "r²SCAN+rVV10", "program": "The DFT code and BoltzTraP2 26.3.1", "known_error": "In our tests on 28 metals, its plasma frequencies missed the measured ones by 13% in the median and were mostly too high, most of all in the magnets Fe and FeSn, at 1.7 and 2.6 times the measured."}, "notes": ["BoltzTraP2 interpolated the bands from 335 irreducible k-points. The sums over the Fermi surface are at 300 K, without spin–orbit coupling. The plasma frequency is Drude's, unscreened. All electrons are taken to have one mean free path λ, which isn't calculated. Correlations that make electrons heavier are left out."], "values": {"plasma_frequency_eV": 1.79, "rms_fermi_velocity_1e5_m_per_s": 3.27, "resistivity_times_mean_free_path_1e-16_ohm_m2": 52.8, "lowest_plasma_frequency_eV": 1.15, "highest_plasma_frequency_eV": 2.03, "resistivity_times_mean_free_path_along_best_axis_1e-16_ohm_m2": 41.1, "resistivity_times_mean_free_path_along_worst_axis_1e-16_ohm_m2": 124}, "structure": {"cell": {"a": 5.336, "c": 29.06}, "sites": [["Ba", "2a", 0, 0, 0], ["Ba", "4e", 0, 0, 0.1995], ["Ba", "8g", 0, 0.5, 0.0939], ["Bi", "4e", 0, 0, 0.3211], ["Sb", "2b", 0, 0, 0.5], ["O", "4e", 0, 0, 0.0932]], "relaxed_in": "r²SCAN+rVV10", "starting_structure": "a calculated one from the Alexandria database"}, "ground_state": {"method": "r²SCAN+rVV10", "program": "dft", "energy_above_hull_meV_per_atom": 20, "magnetic_order": "none"}, "notes_on_the_results": {"notes": ["The plasma frequency is 2.03 eV in the ab plane and 1.15 along c, with a root mean square of 1.79. On their own k-mesh, these sums have 0.39 states per eV and atom at the Fermi level.", "The resistivity times λ is 41.1 × 10⁻¹⁶ Ω m² in the ab plane and 124 along c, with a harmonic mean of 52.8.", "The remaining notes are on the crystal's structure and ground state.", "The ground state's Fermi level lies about 0.7 eV above a gap of about 0.7 eV, with 1 electron between them for every 12 atoms."]}, "run_times": {"this_property": ["r²SCAN+rVV10 single point with band energies, 7 runs (12 atoms, 128 k-points): from 11 s (bands at 30 k-points) to 41 s (bands at 320 k-points) on 16 vCPUs (AMD EPYC), summing to 3.0 min.", "BoltzTraP2, band interpolation and Boltzmann transport, 4 runs (12 atoms, 7 bands): from 2 s (30 irreducible k-points) to 4 s (335 irreducible k-points) on 4 vCPUs (AMD EPYC), summing to 10 s.", "Together these used 49 vCPU-minutes."]}}